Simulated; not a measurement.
{"step": "W(C6H6)* + O* → W* + cyclo[CH(O)CHCHCHCHCH]*", "abbreviations": {"C6H6": "benzene, C6H6"}, "face": "W(110)", "about": "Part of a network of reactions for the thermal atomic layer deposition of W on itself. The slab was cut from the crystal at rev-vdW-DF2's lattice (a = 3.172 Å), and is 6.7 Å thick, with its lowest 50% of atoms held. In rev-vdW-DF2's tests of this slab with Cl, CO and an adatom, a finer k-mesh than the energies' moved an energy of adsorption by up to 0.04 eV (2.1%), a wider cell (where the site was the same) by 0.010 eV (0.5%), and more held layers by 0.02 eV (0.8%), where the percentages are of those energies' mean size.", "method": "Plane-wave PAW DFT in our DFT code. rev-vdW-DF2 made the structures and vibrations, from starts that learned potentials proposed, and r²SCAN+rVV10, optB88-vdW and RPBE are single points on those structures. optB88-vdW is close kin to rev-vdW-DF2, so their agreement shows little, and RPBE has no dispersion, so it binds large fragments too weakly. A star marks what is adsorbed. Each fragment is alone in its cell on a clean face, where a film that grows is crowded and rough. Energies are electronic, with no zero-point energy unless they say so. The slab is W64, with its lowest 32 atoms held, in a cell of 1.14 nm² by 25 Å, with a dipole correction. Its k-mesh is 3×3 for structures and 3×3 for energies, which are extrapolated from a Gaussian smearing of 0.2 eV. Each energy had a search for lower electronic states. rev-vdW-DF2's also tested for a magnet, and the other methods have spin only where it found one. Wavenumbers are with the slab held still, so by the reduced mass the stretch of a bond to one of its atoms is too low, by up to about half where that atom is much the lighter. Reactants and products are each at their lowest found, and apart, from runs that aren't among those timed here. Atoms count as bonded within 1.22 times the sum of their covalent radii plus 0.1 Å, and hollows of different stacking aren't told apart.", "search": "The learned potential PET-MAD began 64 scans, and refined the lowest, which it also tried at 24 other places. Another learned potential climbed from 32 copies of the lowest tops. A second search began from a low pose of W(C6H6)* that DFT had relaxed. DFT tried 2 of the lowest paths, and a lower one may exist. Moves between sites and conformers are taken to be faster than the step. One calculator jumped between all these structures, which is the likely cause of any warning on its trajectory's energy.", "known_errors": ["Against 15 barriers of small molecules on Ru, Rh, Ir and NiAl, derived from measurements (three are those of functionals that match molecular beams, one of them RPBE), the mean absolute error was 0.41 eV (46% of the mean size) in rev-vdW-DF2, 0.50 (55%) in r²SCAN+rVV10, 0.35 (39%) in optB88-vdW and 0.16 (18%) in RPBE. On average rev-vdW-DF2 put the 7 from the gas 0.56 eV (77%) too low, the 5 splittings on the surface 0.29 eV (31%) too low and the 3 recombinations 0.28 eV (22%) too high. In rev-vdW-DF2, 29 differences between them of over 0.2 eV (0.87 on average) were 58% off, and 86% had the right sign. So rev-vdW-DF2 missed our pass mark (0.2 eV and 25%, with differences under 50% off and 85% right in sign). RPBE met it. Trends between faces are barely tested. No measured case had a halogen, a precursor or a large ligand, or was on Mo or a silicide.", "In all 26 whole reactions that were checked against tabulated enthalpies (of metal halides, carbonyls and RuO₄), all four methods put the way from the gaseous precursor to the film too far uphill, by a mean 1.6 to 1.9 eV a molecule (47% to 57% of the mean size). Their spread doesn't show this error, and how it's shared among the steps is unknown.", "A random 162 steps were searched again on PET-MAD alone, about three times as hard and from another seed. In rev-vdW-DF2 its top was over 0.1 eV lower (about 14% of a typical barrier) in 24, and that much higher in 11. Only 10 of the lower ones were converged saddles that lead to the products, and those were at most 0.5 eV lower.", "As a test of the program alone, VASP made r²SCAN+rVV10 single points on the same structures for 1099 steps of smaller fragments without spin. Its barriers differed from our DFT code's by a mean 0.004 eV (0.6% of their mean size), and by at most 0.03."], "outcome": "On the lowest proposed path DFT couldn't converge this step's saddle, so the barrier is only an estimate, which may be too high or too low. The top is no stationary point: DFT relaxed it with its reacting coordinates held where PET-MAD's path was highest, and with springs on any other bond within the adsorbate that was about to part. ", "reaction_energy_eV": {"rev-vdW-DF2": 1.8, "r²SCAN+rVV10": 1.9, "optB88-vdW": 1.77, "RPBE": 1.72, "range": "0.18 eV, 10% of their mean size (0.13 eV without RPBE)", "signs": "agree"}, "in_rev-vdW-DF2": {"apart": {"W(C6H6)*": "W to 4 W; C to 2 W (×2); C to 1 W (×3); C to 3 W", "O*": "O to 3 W", "W*": "W to 4 W", "cyclo[CH(O)CHCHCHCHCH]*": "O to 2 W; C to 1 W (×3); C to 2 W (×2)"}, "at_the_top": {"bonds_to_the_slab_Å": {"W1–W(s)": [2.47, 2.49, 2.57, 3.07], "C2–W(s)": [2.46, 2.51], "C4–W(s)": [2.17], "C6–W(s)": [2.43, 2.68], "C8–W(s)": [2.19], "C10–W(s)": [2.42, 2.48], "O14–W(s)": [2.11, 2.14, 2.19]}, "own_bonds_Å": {"C2–C4": 1.5, "C4–C6": 1.47, "C6–C8": 1.44, "C8–C10": 1.46, "C2–C12": 1.47, "C10–C12": 1.48}, "bader_charge_e": -2.04, "bader_charges_e": {"W1": -0.15, "C2": -0.26, "C4": -0.24, "C6": -0.23, "C8": -0.19, "C10": -0.27, "C12": 0.15, "O14": -1.07}, "work_function_eV": {"clean": 5.02, "with_it": 3.8}, "d_band_centre_of_the_bonded_atoms_when_clean_eV": 0.0, "largest_move_of_a_slab_atom_Å": 0.3, "wavenumbers_cm-1": "438i 61 102 121 145 188 191 240 289 317 361 397 472 499 523 556 609 705 761 792 833 866 893 909 920 995 1047 1066 1070 1109 1221 1250 1289 1317 1329 1345 2909 2918 2929 2990 3027 3075"}}, "notes_on_the_results": {"doubts": ["W(C6H6)* has a ring that lies on the slab, and holds its W by only one carbon, so it's well on the way to splitting."]}, "run_times": ["a search for a fragment's poses with the learned potential PET-MAD (77 atoms): 352 s on 16 vCPUs (Intel Xeon).", "a search for a step's saddles with the learned potential PET-MAD, 2 runs (78 atoms): 1,700 to 4,003 s each on 16 vCPUs (AMD EPYC, Intel Xeon).", "rev-vdW-DF2 search for a saddle and its ends in our DFT code, with the learned potential PET-MAD choosing the steps, 3 runs (78 atoms): 2,037 to 12,049 s each on 16 vCPUs (AMD EPYC, Intel Xeon).", "rev-vdW-DF2 relaxation of a slab in our DFT code (64 atoms): 78 s on 16 vCPUs (Intel Xeon).", "rev-vdW-DF2 single point on a slab in our DFT code, with a search for lower electronic states, 3 runs (64 to 78 atoms): 122 to 393 s each on 16 vCPUs (AMD EPYC, Intel Xeon).", "r²SCAN+rVV10 single point on a slab in our DFT code, with a search for lower electronic states, 2 runs (64 to 78 atoms): 151 to 206 s each on 16 vCPUs (AMD EPYC).", "optB88-vdW single point on a slab in our DFT code, with a search for lower electronic states, 2 runs (64 to 78 atoms): 45 to 103 s each on 16 vCPUs (AMD EPYC, Intel Xeon).", "RPBE single point on a slab in our DFT code, with a search for lower electronic states, 2 runs (64 to 78 atoms): 29 to 91 s each on 16 vCPUs (AMD EPYC).", "searches for saddles and their ends with a learned potential, and not DFT (78 atoms): 21 s on one shared H100.", "rev-vdW-DF2 relaxation of a held top in our DFT code, with the learned potential PET-MAD choosing the steps (78 atoms): 114 s on 16 vCPUs (AMD EPYC).", "rev-vdW-DF2 force constants of an adsorbate by finite differences in our DFT code, 3 runs (78 atoms): 918 to 1,778 s each on 16 vCPUs (AMD EPYC, Intel Xeon)."]}